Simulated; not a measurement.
{"formula": "In2Si2O7", "space_group": "Fd-3m", "property": "quasiparticle band gap", "method": {"name": "G₀W₀ from r²SCAN, without phonons or spin–orbit coupling, but for the values that name the coupling", "program": "dft", "known_error": "In our tests on 25 oxides such as SnO₂, CaO and LaAlO₃, G₀W₀ from r²SCAN missed 12 measured band gaps by 0.4 eV on average, either way, and lay 0.3 above 13 edges of absorption."}, "notes": ["Those differ slightly, which adds to the error of any difference between the runs, and can by itself fail a check.", "For the gap with spin–orbit coupling, each band edge is moved as the coupling moves it in r²SCAN.", "Excitons absorb light below this gap: by some tens of meV in a covalent semiconductor, by up to several tenths of an eV in an oxide, and by 1 to 4 eV where molecular ions or separate groups, such as NO₂⁻ or VO₄³⁻, hold them.", "The DFT code gives the quasiparticle levels, and our own scripts extrapolate them in plane waves and k-points and interpolate them onto a denser mesh of k-points.", "The remaining notes are on the crystal's structure and ground state.", "A real form can lie above another if it is made at high pressure or temperature. DFT can also misrank two forms, as r²SCAN puts rutile above anatase, and hcp Co above bcc."], "caution": "The crystal's structure or ground state is in some doubt; see the notes after the results.", "values": {"band_gap_eV": 4.35, "gap_type": "indirect", "valence_top_at": "X", "conduction_bottom_at": "Γ", "least_direct_gap_eV": 4.88, "least_direct_gap_at": "Γ", "numerical_error_eV": 0.08, "quasiparticle_weight_at_valence_top": 0.79, "quasiparticle_weight_at_conduction_bottom": 0.85, "gap_between_the_same_states_in_r²SCAN_eV": 2.67, "gap_between_the_same_states_with_bare_exchange_eV": 12.2, "band_gap_with_spin_orbit_eV": 4.35, "least_direct_gap_with_spin_orbit_eV": 4.87}, "structure": {"origin_choice": 2, "cell": {"a": 9.432}, "sites": [["In", "16c", 0, 0, 0], ["Si", "16d", 0.5, 0.5, 0.5], ["O", "8a", 0.125, 0.125, 0.125], ["O", "48f", 0.4289, 0.125, 0.125]], "relaxed_in": "r²SCAN", "starting_structure": "a measured one from the Crystallography Open Database"}, "ground_state": {"method": "r²SCAN", "program": "dft", "energy_above_hull_meV_per_atom": 113, "band_gap_eV": 2.67, "magnetic_order": "none"}, "notes_on_the_results": {"notes": ["On 27 k-points, with the screening and the empty bands cut off at 100 eV, G₀W₀'s gap is an unconverged 3.92 eV. Extrapolating the mesh, from 16 and 27 points, changes that by 0.00 eV. Extrapolating the basis, by runs with harder PAW files and cutoffs of up to 260 eV on a coarser mesh, and by a remainder that is fitted to higher cutoffs in small cells, changes it by +0.42 eV. An edge lies between the mesh's points, where the correction is interpolated. The numerical error is about ±0.08 eV, mostly from the basis.", "Spin–orbit coupling changes r²SCAN's gap by under 0.02 eV.", "The remaining notes are on the crystal's structure and ground state.", "The crystal lies 113 meV per atom above another structure of this formula, a measured one (COD 8101227) in space group C2/m."]}, "run_times": {"this_property": ["G₀W₀@r²SCAN quasiparticle energies with their ground state, 3 runs (22 atoms, 552 bands, 100 eV screening cutoff): from 12 s (4 k-points) to 22 s (3×3×3 k-mesh) on 4 vCPUs (AMD EPYC), summing to 51 s.", "G₀W₀@r²SCAN quasiparticle energies with their ground state, 2 runs (22 atoms, 4 k-points): 76 s (604 bands, 105 eV screening cutoff) and 3.1 min (1,101 bands, 165 eV screening cutoff) on 4 vCPUs (AMD EPYC).", "G₀W₀@r²SCAN quasiparticle energies with their ground state (22 atoms, 4 k-points, 2,089 bands, 260 eV screening cutoff): 3.6 min on 16 vCPUs (AMD EPYC).", "r²SCAN single point with band energies (22 atoms, 4×4×4 k-mesh, bands at 4 k-points): 6 s on 4 vCPUs (AMD EPYC).", "r²SCAN+SOC single point with band energies (22 atoms, 4×4×4 k-mesh, with a search for the band edges over many further k-points): 11 s on 16 vCPUs (AMD EPYC).", "Together these used 82 vCPU-minutes."]}}